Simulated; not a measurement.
{"formula": "SrYCu2O5", "space_group": "P4/mmm", "property": "electric field gradients and quadrupole couplings", "method": {"name": "r²SCAN", "program": "dft", "known_error": "In our tests on 74 crystals, none a known magnet or with a U, 83 quadrupole couplings lay typically 10% from the measured ones, but small ones can be far off, and in four salts with nearly degenerate d orbitals Fe's Mössbauer splittings were mostly 1.6 to 3 times too large."}, "notes": ["The gradients are for atoms at rest. Vzz is the tensor's principal value of largest size. A coupling is the size of eQVzz/h, for the isotope's tabulated quadrupole moment Q (Stone, IAEA, INDC(NDS)-0833, 2021). A site's number counts its element's sites in the structure's order.", "The gradients are those of the magnetic state, whose order, uneven filling of the orbitals or slight distortion can give a site a gradient or an asymmetry that the structure's symmetry forbids. Where it makes a site's atoms differ, the largest is given. An NQR line leaves out the hyperfine field of that order, which would split it.", "The remaining notes are on the crystal's structure and ground state.", "r²SCAN can choose the wrong magnetic order, or give one to a crystal that really has none."], "caution": "The crystal's structure or ground state is in some doubt; see the notes after the results.", "values": {"sites": {"Sr": {"Vzz_1e21_V_per_m2": 5.54, "asymmetry": 0.0, "isotope": "87Sr", "quadrupole_coupling_size_MHz": 40.8, "highest_NQR_line_MHz": 6.81}, "Y": {"Vzz_1e21_V_per_m2": -2.72, "asymmetry": 0.0}, "Cu": {"Vzz_1e21_V_per_m2": -3.13, "asymmetry": 0.0, "Vzz_axis": "along c (towards a neighbouring O)", "isotope": "63Cu", "quadrupole_coupling_size_MHz": 16.7, "highest_NQR_line_MHz": 8.33}, "O1": {"Vzz_1e21_V_per_m2": 14.6, "asymmetry": 0.0, "isotope": "17O", "quadrupole_coupling_size_MHz": 9.02, "highest_NQR_line_MHz": 2.71}, "O2": {"Vzz_1e21_V_per_m2": 10.5, "asymmetry": 0.35, "isotope": "17O", "quadrupole_coupling_size_MHz": 6.51, "highest_NQR_line_MHz": 1.91}}}, "structure": {"cell": {"a": 3.814, "c": 7.358}, "sites": [["Sr", "1a", 0, 0, 0], ["Y", "1b", 0, 0, 0.5], ["Cu", "2h", 0.5, 0.5, 0.2673], ["O", "1c", 0.5, 0.5, 0], ["O", "4i", 0, 0.5, 0.3064]], "relaxed_in": "r²SCAN", "starting_structure": "a calculated one from the Alexandria database"}, "ground_state": {"method": "r²SCAN", "program": "dft", "energy_above_hull_meV_per_atom": 43, "magnetic_order": "antiferromagnetic"}, "notes_on_the_results": {"notes": ["By Löwdin's projections, Cu's d orbitals hold 9.20 electrons, and dxy + dx²−y² − (dxz + dyz)/2 − dz² is −0.27, with z along the axis of Vzz. These counts move charge from anions to cations, so they compare only between sites with like neighbours, and to about 0.03 electron. A positive imbalance makes Vzz more positive, but uneven p orbitals, which aren't counted, often outweigh it.", "The remaining notes are on the crystal's structure and ground state.", "The Cu ions lie on a symmetry axis and, by a rough count from the net moment, may have their d level partly filled, and no run started from a Jahn–Teller distortion that alternates from ion to ion. So r²SCAN could have missed a gap that needs such a distortion, or an order of the orbitals or charges.", "Without a U, the gap in r²SCAN of a compound with moments on an open d shell can be several times too narrow."]}, "run_times": {"this_property": ["r²SCAN single point with electric field gradients, 2 runs (18 atoms, spin-polarised): 18 s (400 k-points) and 25 s (864 k-points) on 16 vCPUs (AMD EPYC).", "r²SCAN single point (18 atoms, 400 k-points, spin-polarised): 21 s on 16 vCPUs (AMD EPYC).", "Together these used 17 vCPU-minutes."]}}